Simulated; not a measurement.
{"film": "ScSi", "face": "ScSi(010)", "precursor": "ScBr3", "co_reactants": ["Si2H6"], "about": "A calculated cycle of thermal atomic layer deposition (ALD), in growth on one face of the film itself, so it says nothing of nucleation on another material. Its values are calculated, and use a measurement only where they say so. The precursor and the process may never have been tried, and volatility wasn't calculated. * marks an adsorbed species, (g) a gas and (s) a solid. Formulas show which atoms are joined, and no multiple bonds.", "caveat": "In rev-vdW-DF2's tests of this slab with Cl, CO and an adatom, a finer k-mesh than the energies' moved an energy of adsorption by up to 0.01 eV (0.6%), a wider cell (where the site was the same) by 0.007 eV (0.3%), and more held layers by 0.02 eV (1.1%), where the percentages are of those energies' mean size. Its low work function can bring the program's warning of density in the vacuum, but 7.5 Å more vacuum moved the energies of HN(CH₃)₂, CH₃ and Br by at most 0.001 eV (0.1% of their binding).", "series": ["Thermal ALD on ScSi(010) with Si2H6, in which the metal's precursor changes", "Thermal ALD on ScSi(010) from ScBr3, in which the co-reactant changes", "Thermal ALD from ScBr3 and Si2H6, in which the film or its face changes"], "conditions": "ScBr3 at 10 Pa for 2 s, then Si2H6 at 100 Pa for 10 s, each followed by 5 s in vacuum. Single ScBr3 units are in equilibrium with larger molecules, which are taken to land as such units with no barrier.", "method": {"slab": "The slab was cut from the crystal at rev-vdW-DF2's lattice (a = 3.975, b = 9.870, c = 3.658 Å), and is 7.6 Å thick, with its lowest 50% of atoms held and Sc and Si outermost. In rev-vdW-DF2 it had the lowest surface energy of 26 endings of 9 low-index faces that aren't polar, each in its smallest cell, at chemical potentials midway between those of the film's equilibria with its two neighbouring solids.", "dft": "Plane-wave PAW DFT in our DFT code. Each adsorbed fragment and each step was calculated alone on a slab about 11 to 14 Å wide. Learned potentials proposed poses and paths, and rev-vdW-DF2 gave the structures and the adsorbates' harmonic vibrations. r²SCAN+rVV10, optB88-vdW and RPBE are single points on those. optB88-vdW is close kin to rev-vdW-DF2, so their agreement shows little. RPBE has no dispersion, and can leave a molecule unbound on those structures, which acts as a false barrier to its landing, so its kinetics means little for bulky precursors.", "network": "The steps were listed by rule: the loss of each ligand, the scissions of small fragments, chosen transfers of H and of ligands, and the ways to volatile products. A step outside that list may be faster. A metal complex or silane that any of our cycles doses is taken only in the pose in which it lands, even where a step makes it on the face. Some have a form that is lower by 0.2 to about 2 eV, so such a step can be far too slow.", "rates": "Harmonic transition-state theory, on the adsorbates' own modes less a saddle's lowest, with those under 50 cm⁻¹ raised to that, and ideal gases with their full entropy. There's no tunnelling, and equivalent paths count once. Diffusion and a molecule's landing in its adsorbed state are assumed to have no barrier. An atom joins or leaves a solid, with no barrier, as a bare adatom. On a flat face a lone one usually lies well above the solid, so the last ligand may leave more easily at a real step or island. A metal atom can also do so with one of the face's O, as at a kink, and in a further run with one halogen. Either can give etching, which may or may not be real. Where DFT's layers of a compound film's own elements, or of Al or Zn, gather into islands, atoms also pass straight between those and the solids, which can speed etching as well as growth, though a step's values are a lone adatom's. Other atoms first have to leave theirs.", "simulation": "Our own mean-field rate equations, with 15 sites a nm² and nothing fitted to measurements, ran from the clean face for up to 100 cycles. Residues can go on building up for thousands, so even a growth that isn't marked as still changing may later fall, or stop. By-products never return, one with a metal, Si or B but no C or H leaves no faster than its vapour pressure in that functional allows (where it isn't also a reactant, and the calculated solids and 100 Pa of O2 can make it up; RPBE's is often many powers of ten above the others', and can give false etching), and the face keeps its structure. In a cycle, residues stay on top and block the face, and a solid that their chemical potentials favour is only noted. The precursor was also run by itself, on the steps that all its cycles on this face share, and once more with its metal's carbides, nitrides, oxides and phosphides free to grow and one atomic layer of the film within reach. Any carbon of its own can also become graphite, with no barrier, in a third such run, and in no other. In those three its own O, and its N except on a nitride, are crowded as its other fragments are. No other solid has a surface of its own, so the model can miss the growth of an oxide that ends a real window. The cycles ended sooner only where they repeated exactly, or were very slow to integrate. Any others are marked as still changing if their deposit varied by over 5% plus 0.005 atoms a nm² in the last 30, unless they swing. A swing's mean can depend on the time steps. The metal and each calculated compound of the film's two elements can grow, with no barrier to nucleation or to mixing, though a bare metal atom reaches a compound only through its pure solid, and one atomic layer of the earlier film can react in each cycle, or in the whole of a reactant's run by itself. Many windows rest on that depth. Si or B that nothing takes up stays adsorbed, so its dose limits itself by assumption. Bare foreign adatoms that are under 1e-20 a site name no solid, unless the face also holds islands of them, or bare carbon chains.", "crowding": "A fragment's binding weakens as in DFT's layers of it, or of one with the same two or more atoms other than H, and steeply beyond the densest, which a small cell can make too sharp for a large ligand. Any other, and NH3, is raised by the layer's spreading pressure times its van der Waals footprint, and if it's volatile by at most its binding. Any attraction in DFT's layers is left out, unless single atoms gather into islands. A gas with a calculated vapour pressure counts as volatile above 1e-4 Pa, a sharp switch that can itself start or stop the growth. Only this cycle's own layers lend their curves, so another cycle on this face may crowd the same fragment differently. A molecule that may lie on top of the layer takes almost no room, so one that evaporates slowly can pile up past a layer. A metal complex's saddle is raised as its reactants are, and any other by the mean of its two sides. There are no hydrogen bonds between unlike species, so NH3 and H2O are hindered too much. In 5678 of our rev-vdW-DF2 calculations of a fragment or a saddle in a layer of another, made after this rule was chosen, the mean rise was 0.52 eV, and 0.80 eV by this rule, whose mean error was 0.50 eV (77% of the rises' mean size). 40% of those layers were of O, CO, Cl or F, and 75% on pure metals. A full layer can jam, since a step's products need their whole size in it, which can give a false lack of growth. Growth can be very sensitive to those sizes: making one residue 7% smaller cut one cycle's a hundredfold, and giving fragments that differ only in H their own sizes, in place of one, moved some onsets by over 200 K, in several functionals alike. The model also assumes that H crowds only H, that bare metal atoms crowd only each other, that a co-reactant's own O, N, halogen, Si, B, Al or Zn species crowd only each other (but for O beside a halide or oxide precursor), and that all the rest crowd each other. In DFT's layers those groups do crowd each other. The assumption stands in for a real layer's defects and for reactions on top of it, so the groups' amounts can add up to more than a real face holds. One further run has a single group."}, "checks_against_measurements": ["This model missed our pass mark against published processes (70% of each outcome right, and temperatures within 50 K, better than guessing their median and 75% in order). So did an earlier version, whose cases guided its changes. It ran at its own doses, on flat faces, and is fitted to no case, but wasn't built blind to any. Growth counted, self-limited or not, at any temperature that the paper tried, unless one foreign solid stayed favoured. The figures are rev-vdW-DF2's. Its new cases are too few for a pass. Of 6 processes that grew the metal, it grew it in 3, but all of those are just old cases with one more dose. In 6 that grew an oxide or a nitride, it grew no metal, but nothing else either. For 7 precursors, its temperatures of decomposition were a mean 219 K from the published ones (42% of the absolute temperature; +162 K with its sign), or 120 K (23%; +40 K) if their carbon can become graphite, against 85 K for guessing their median. Many of the published ones are only upper bounds, and one is disputed. On the old cases, which are no test of the changes, it grew the metal in 19 of the 24 that did (RPBE in 4, and rev-vdW-DF2 in 2 if every adsorbate crowds every other), and wrongly in 3 of the 11 that didn't. It was off by 78 K (16%; +58 K) in 18 lowest reported temperatures of growth, against 47 K for guessing, and by 267 K (50%; +255 K) in 8 of decomposition, or 126 K (24%; +37 K) with graphite, against 86 K. Temperatures outside 50 to 650 °C count as those ends, and without graphite 9 of the 15 precursors didn't decompose below 650 °C. Most of the processes that grew the metal burn the ligands of Ru, Rh or Ir, and none confirms the model's growth from a chloride, or of a silicide or an aluminide.", "The model also missed our pass mark on published processes for Co, Cu, Ni, Pt, W and four nitrides, with no silicide or aluminide among them. They were listed beforehand, but the model was then changed after runs on closely related cycles, and a few weren't calculated. In rev-vdW-DF2 it grew the metal in 13 of 15 that did (7 if every adsorbate crowds every other, and 4 in RPBE), though two of those were only a Cu precursor's own decomposition. The count stayed at 13 until more of nitrogen's steps were added, which made it 14, but that came after these results had been seen, so the gain is no test. It grew the metal in just 2 of 12 more that had been set aside as poorer tests. It grew a conducting nitride in 2 of 10 that did, and only from 450 °C. Of 28 that gave an oxide, another nitride or nothing, it wrongly grew the conductor in 11 (4 with that crowding), and nothing in 14. With O₂ or O₃ as the only co-reactant, all 12 processes of Co, Cu, Ni and W really gave oxides, but it gave the metal in 7. It was off by a mean 122 K (23% of the absolute temperature; +89 K with its sign) in 11 lowest reported temperatures of growth, most of all on the nitrides, against 79 K for guessing their median. In 11 temperatures of decomposition, many only bounds and none on Cu or Ni, it was off by 264 K (51%; +264 K), or 135 K (26%; +84 K) with graphite, against 66 K. Those figures count as 650 °C the 2 that didn't grow below that, and the 7 that didn't decompose (1 with graphite).", "Against the tabulated enthalpies of 26 whole reactions of 12 precursors (halides, carbonyls and RuO₄), for each molecule of precursor, the mean absolute error was 1.57 eV (47% of the mean size) in rev-vdW-DF2, 1.59 (47%) in r²SCAN+rVV10, 1.94 (57%) in optB88-vdW and 1.76 (52%) in RPBE. Every one was too far uphill in every method, so the methods' spread doesn't show this error. VASP repeated three of them in all but RPBE, and was a further 0.05 to 0.36 eV uphill (2% to 13% of the error). In rev-vdW-DF2, 93 differences between them of over 0.3 eV (5.1 on average) were 15% off, and 95% had the right sign. So rev-vdW-DF2 missed our pass mark (0.5 eV and 15%). For 3 that burn two precursors' ligands, the mean absolute error was 5.53 eV (8.9% of the mean size) in rev-vdW-DF2, 4.46 (7.1%) in r²SCAN+rVV10, 5.67 (9.1%) in optB88-vdW and 4.88 (7.8%) in RPBE. So rev-vdW-DF2 missed our pass mark (the same).", "Against 15 barriers of small molecules on Ru, Rh, Ir and NiAl, derived from measurements (three are those of functionals that match molecular beams, one of them RPBE), the mean absolute error was 0.41 eV (46% of the mean size) in rev-vdW-DF2, 0.50 (55%) in r²SCAN+rVV10, 0.35 (39%) in optB88-vdW and 0.16 (18%) in RPBE. On average rev-vdW-DF2 put the 7 from the gas 0.56 eV (77%) too low, the 5 splittings on the surface 0.29 eV (31%) too low and the 3 recombinations 0.28 eV (22%) too high. In rev-vdW-DF2, 29 differences between them of over 0.2 eV (0.87 on average) were 58% off, and 86% had the right sign. So rev-vdW-DF2 missed our pass mark (0.2 eV and 25%, with differences under 50% off and 85% right in sign). RPBE met it. Trends between faces are barely tested. No measured case had a halogen, a precursor or a large ligand, or was on Mo or a silicide.", "Against 9 binding energies of H, O and small molecules on Ru, Rh and Ir, derived from measurements, the mean absolute error was 0.33 eV (29% of the mean size) in rev-vdW-DF2, 0.49 (43%) in r²SCAN+rVV10, 0.33 (29%) in optB88-vdW and 0.29 (25%) in RPBE. In rev-vdW-DF2, all of them were too strong. RPBE's error is mostly that of NH₃ and two alkanes, which it binds too weakly or not at all. In rev-vdW-DF2, 7 differences between them of over 0.2 eV (0.61 on average) were 25% off, and 100% had the right sign. So rev-vdW-DF2 missed our pass mark (0.2 eV and 25%, with differences under 50% off and 85% right in sign). Trends between faces are barely tested. No measured case had a halogen, a precursor or a large ligand, or was on Mo or a compound."], "this_network": {"fragments": 26, "steps": {"with a saddle": 17, "with no saddle on their lowest proposed path": 7, "with an estimated top": 4, "dropped, since a fragment of theirs falls apart by itself": 8}, "layers": 6}, "how_steps_are_given": "Each functional's list is the reaction energy and the barrier (electronic, in eV), and log10 of the rate constant per second at 200, 300 and 400 °C. All are for the bare face, and count from reactants that lie apart, so crowding changes them. A rate is the constant times each reactant's coverage, and a landing's is for one site at its dose's pressure. The bonds and the prefactor are rev-vdW-DF2's, and the prefactor goes with the electronic barrier at 300 °C. The lists of fastest steps rank only scissions, chosen transfers and desorption, and not additions or most other reverse steps, which may be faster.", "cycle": {"simulation": "rev-vdW-DF2's at 525 °C", "outcome": "self-limited growth", "its last cycle's balance for each Sc atom, to two figures, without traces but with side reactions, which an endless supply of gas can make huge": "0.32 [ScBr3]2(g) + 0.35 ScBr3(g) + 1.2 Si2H6(g) → ScSi(s) + 1.5 SiBr2(g) + 3.8 H2(g)", "route": "One closed route along that cycle's net flows, for one unit of ScSi. Others run beside it, so its net reaction needn't be the balance.", "net": {"reaction": "1/2 [ScBr3]2(g) + 5/4 Si2H6(g) → ScSi(s) + 3/2 SiBr2(g) + 15/4 H2(g)", "electronic energy, and free energy at 200, 300 and 400 °C with each gas at 1 bar, in eV": {"rev-vdW-DF2": [2.93, 0.81, 0.41, 0.01], "r²SCAN+rVV10": [3.63, 1.5, 1.11, 0.71], "optB88-vdW": [3.18, 1.05, 0.66, 0.26], "RPBE": [3.23, 1.11, 0.71, 0.31]}, "agreement": "The functionals agree on the sign at 300 °C, where they differ by up to 0.70 eV, or 97% of its mean size.", "by_other_methods": {"about": "Enthalpy at 298 K, partly from measurement. The gases and the solid's free atoms are in each method, in Gaussians, with rev-vdW-DF2's vibrations. The atoms condense by their elements' measured enthalpies of sublimation (CRC Handbook, 2000), and a compound forms from its elements in rev-vdW-DF2. It has no spin–orbit coupling, whose lowering of a heavy atom would put deposition further downhill. No rate or simulation uses it. Against the tabulated enthalpies of 12 reductions of gaseous halides and oxides by H₂, the mean absolute error was 0.46 eV (20% of the mean size) in ωB97M-V, 0.55 (23%) in ωB97M(2) and 0.35 (15%) in CCSD(T). So ωB97M-V missed our pass mark (0.5 eV and 15%). On the 26 reactions by which the slabs' methods were checked, the mean absolute error was 0.72 eV (21% of the mean size) in ωB97M-V, 0.85 (25%) in ωB97M(2) and 0.32 (9.4%) in CCSD(T). On the 3 that burn ligands, the mean absolute error was 1.68 eV (2.7% of the mean size) in ωB97M-V, 1.68 (2.7%) in ωB97M(2) and 0.32 (2.1%) in CCSD(T) (on the 1 that gave a value). No scored case had Rh or Ir.", "enthalpy_at_25_°C_eV": {"CCSD(T)": 3.22, "ωB97M-V": 2.8, "ωB97M(2)": 3.05}}}, "doses": [{"dose": "ScBr3", "sum": "1/2 [ScBr3]2(g) + 3 Br* + 3/2 Si* → ScBr3* + 3/2 SiBr2(g)", "steps": [{"step": "[ScBr3]2(g) → 2 ScBr3*", "times": "1/2", "rev-vdW-DF2": [-6.17, 0.0, 3.5, 3.5, 3.3], "r²SCAN+rVV10": [-6.48, 0.0, 3.5, 3.5, 3.4], "optB88-vdW": [-6.36, 0.0, 3.5, 3.5, 3.4], "RPBE": [-4.2, 0.0, 3.5, 2.8, 1.2]}, {"step": "Br* + Si* → SiBr*, with no saddle by assumption", "times": "3/2", "note": "Many starts of SiBr* fell apart as they relaxed on the learned potential PET-MAD, so the simulation lets it split and rejoin with no saddle, beside any path that has one. DFT didn't test that.", "reaction_energy_eV": {"rev-vdW-DF2": 1.07, "r²SCAN+rVV10": 1.29, "optB88-vdW": 1.1, "RPBE": 1.26}}, {"step": "SiBr* + Br* → SiBr2*", "times": "3/2", "note": "Its lowest proposed path had no saddle. Any further barrier is the height of a pose on that path over the lowest one.", "rev-vdW-DF2": [1.28, 1.28, -0.6, 1.9, 3.7], "r²SCAN+rVV10": [1.47, 1.47, -2.6, 0.3, 2.2], "optB88-vdW": [1.33, 1.33, -1.1, 1.5, 3.3], "RPBE": [1.34, 1.34, -1.2, 1.4, 3.2], "log10_prefactor": 13.2}, {"step": "SiBr2* → SiBr2(g)", "times": "3/2", "rev-vdW-DF2": [3.42, 3.42, -19.0, -12.8, -8.5], "r²SCAN+rVV10": [3.65, 3.65, -21.4, -14.8, -10.2], "optB88-vdW": [3.47, 3.47, -19.6, -13.3, -8.9], "RPBE": [2.56, 2.56, -9.8, -5.3, -2.1], "log10_prefactor": 17.2}]}, {"dose": "Si2H6", "sum": "ScBr3* + 5/4 Si2H6(g) → ScSi(s) + 15/4 H2(g) + 3 Br* + 3/2 Si*", "steps": [{"step": "ScBr3* → ScBr2* + Br*", "rev-vdW-DF2": [0.56, 0.7, 5.4, 6.7, 7.6], "r²SCAN+rVV10": [0.43, 0.64, 6.0, 7.2, 8.0], "optB88-vdW": [0.53, 0.66, 5.8, 7.0, 7.9], "RPBE": [0.36, 0.61, 6.4, 7.5, 8.3], "bonds_at_the_saddle": "Sc–Br 3.67 Å", "log10_prefactor": 12.8}, {"step": "Si2H6(g) → Si2H6*", "times": "5/4", "rev-vdW-DF2": [-1.84, 0.0, 5.0, 5.0, 4.9], "r²SCAN+rVV10": [-1.93, 0.0, 5.0, 5.0, 4.9], "optB88-vdW": [-1.88, 0.0, 5.0, 5.0, 4.9], "RPBE": [-0.96, 0.0, 5.0, 5.0, 4.9]}, {"step": "ScBr2* → ScBr* + Br*", "rev-vdW-DF2": [0.72, 1.13, 0.5, 2.6, 4.1], "r²SCAN+rVV10": [0.77, 1.23, -0.5, 1.7, 3.4], "optB88-vdW": [0.72, 1.13, 0.5, 2.6, 4.1], "RPBE": [0.68, 1.15, 0.3, 2.4, 4.0], "bonds_at_the_saddle": "Sc–Br 4.26 Å", "log10_prefactor": 12.6}, {"step": "Si2H6* → SiH3SiH2* + H*", "times": "5/4", "rev-vdW-DF2": [-0.35, 0.22, 11.2, 11.5, 11.8], "r²SCAN+rVV10": [-0.36, 0.27, 10.7, 11.1, 11.4], "optB88-vdW": [-0.38, 0.26, 10.7, 11.1, 11.5], "RPBE": [-0.38, 0.26, 10.7, 11.1, 11.4], "bonds_at_the_saddle": "Si–H 2.04 Å", "log10_prefactor": 13.5}, {"step": "SiH3SiH2* → SiH2* + SiH3*", "times": "5/4", "rev-vdW-DF2": [-0.04, 0.67, 6.1, 7.1, 7.9], "r²SCAN+rVV10": [-0.05, 0.7, 5.7, 6.9, 7.7], "optB88-vdW": [0.02, 0.8, 4.6, 6.0, 6.9], "RPBE": [-0.07, 0.84, 4.2, 5.6, 6.6], "bonds_at_the_saddle": "Si–Si 2.65 Å", "log10_prefactor": 13.0}, {"step": "ScBr* → Sc* + Br*", "rev-vdW-DF2": [0.48, 0.59, 6.4, 7.4, 8.2], "r²SCAN+rVV10": [0.64, 0.69, 5.2, 6.5, 7.4], "optB88-vdW": [0.48, 0.58, 6.4, 7.5, 8.2], "RPBE": [0.49, 0.61, 6.1, 7.2, 8.0], "bonds_at_the_saddle": "Sc–Br 3.69 Å", "log10_prefactor": 12.6}, {"step": "SiH3* → SiH2* + H*", "times": "5/4", "rev-vdW-DF2": [-0.17, 0.23, 10.7, 10.9, 11.1], "r²SCAN+rVV10": [-0.18, 0.24, 10.5, 10.8, 11.0], "optB88-vdW": [-0.1, 0.31, 9.8, 10.2, 10.5], "RPBE": [-0.03, 0.41, 8.7, 9.3, 9.7], "bonds_at_the_saddle": "Si–H 1.97 Å", "log10_prefactor": 12.9}, {"step": "SiH2* → SiH* + H*", "times": "5/2", "rev-vdW-DF2": [-0.46, 0.2, 11.2, 11.6, 11.8], "r²SCAN+rVV10": [0.22, 11.0, 11.4, 11.7], "optB88-vdW": [-0.5, 0.22, 11.1, 11.5, 11.7], "RPBE": [-0.5, 0.22, 11.0, 11.4, 11.7], "bonds_at_the_saddle": "Si–H 2.05 Å", "log10_prefactor": 13.3}, {"step": "SiH* → Si* + H*", "times": "5/2", "rev-vdW-DF2": [-0.17, 0.4, 9.0, 9.7, 10.2], "r²SCAN+rVV10": [-0.24, 0.42, 8.8, 9.5, 10.1], "optB88-vdW": [-0.21, 0.41, 8.9, 9.6, 10.1], "RPBE": [-0.25, 0.41, 8.9, 9.6, 10.2], "bonds_at_the_saddle": "Si–H 2.40 Å", "log10_prefactor": 13.2}, {"step": "2 H* → H2*", "times": "15/4", "rev-vdW-DF2": [0.55, 1.13, 2.1, 4.2, 5.7], "r²SCAN+rVV10": [0.62, 1.21, 1.3, 3.5, 5.1], "optB88-vdW": [0.6, 1.19, 1.5, 3.7, 5.2], "RPBE": [0.55, 1.19, 1.5, 3.7, 5.2], "bonds_at_the_saddle": "H–H 1.36 Å", "log10_prefactor": 14.1}, {"step": "H2* → H2(g)", "times": "15/4", "rev-vdW-DF2": [0.22, 0.22, 11.9, 12.1, 12.3], "r²SCAN+rVV10": [0.24, 0.24, 11.7, 11.9, 12.1], "optB88-vdW": [0.22, 0.22, 11.8, 12.1, 12.2], "RPBE": [0.05, 0.05, 13.0, 13.1, 13.1], "log10_prefactor": 14.0}, {"step": "Sc* → Sc(s)", "reaction_energy_eV": {"rev-vdW-DF2": -1.38, "r²SCAN+rVV10": -1.45, "optB88-vdW": -1.35, "RPBE": -1.39}}, {"step": "Sc(s) + Si* → ScSi(s)", "reaction_energy_eV": {"rev-vdW-DF2": -1.31, "r²SCAN+rVV10": -1.31, "optB88-vdW": -1.24, "RPBE": -1.1}}]}]}, "competing_reactions": {"fastest_steps_of_each_reactant_and_ligand": {"ScBr3*": [{"step": "ScBr3* → ScBr2* + Br*", "values": "as above"}, {"step": "ScBr3* + Si* → ScBr2* + SiBr*", "rev-vdW-DF2": [1.63, 1.71, -5.4, -2.2, 0.0], "r²SCAN+rVV10": [1.72, 1.89, -7.3, -3.8, -1.3], "optB88-vdW": [1.63, 1.71, -5.4, -2.2, 0.1], "RPBE": [1.62, 1.84, -6.8, -3.3, -0.9], "bonds_at_the_saddle": "Sc–Br 3.93 Å, Br–Si 2.83 Å", "log10_prefactor": 12.9}, {"step": "ScBr3* + SiH3* → ScBr2* + SiH3Br*", "note": "Its lowest proposed path only rose, with no saddle, so the barrier is a lower bound for that path.", "rev-vdW-DF2": [1.76, 2.0, -9.4, -5.7, -3.1], "r²SCAN+rVV10": [1.75, 2.05, -9.9, -6.1, -3.4], "optB88-vdW": [1.82, 2.04, -9.8, -6.0, -3.4], "RPBE": [1.76, 2.14, -10.8, -6.8, -4.1], "log10_prefactor": 11.9}, {"step": "ScBr3* → ScBr3(g)", "rev-vdW-DF2": [4.05, 4.05, -24.6, -17.3, -12.2], "r²SCAN+rVV10": [4.27, 4.27, -27.0, -19.2, -13.8], "optB88-vdW": [4.17, 4.17, -25.9, -18.4, -13.1], "RPBE": [2.83, 2.83, -11.7, -6.6, -3.1], "log10_prefactor": 18.3}], "Si2H6*": [{"step": "Si2H6* → SiH3SiH2* + H*", "values": "as above"}, {"step": "Si2H6* → 2 SiH3*", "rev-vdW-DF2": [-0.21, 8.1, 9.0, 9.7], "r²SCAN+rVV10": [-0.23, 0.62, 7.0, 8.1, 8.9], "optB88-vdW": [-0.27, 8.1, 9.1, 9.7], "RPBE": [-0.43, 0.45, 8.8, 9.7, 10.2], "bonds_at_the_saddle": "Si–Si 3.72 Å", "log10_prefactor": 13.6}, {"step": "Si2H6* → Si2H6(g)", "rev-vdW-DF2": [1.84, 1.84, -2.3, 1.1, 3.5], "r²SCAN+rVV10": [1.93, 1.93, -3.2, 0.4, 2.9], "optB88-vdW": [1.88, 1.88, -2.7, 0.8, 3.2], "RPBE": [0.96, 0.96, 7.0, 8.8, 10.1], "log10_prefactor": 17.3}]}, "the_precursor_alone": {"about": "One dose and purge of the precursor on the clean face at 400 °C, in rev-vdW-DF2's simulation.", "gases_given_off_less_taken_up_per_nm2": {"[ScBr3]2(g)": -1.1, "ScBr3(g)": -0.3}, "left_on_each_nm2": {"ScBr3*": 2.6}, "one_of_its_routes": "[ScBr3]2(g) → 2 ScBr3*", "steps": [{"step": "[ScBr3]2(g) → 2 ScBr3*", "values": "as above"}]}, "by_thermodynamics": {"about": "Each reactant's most favourable overall reaction by itself or with the film, whatever its rate, among the calculated solids and this network's gases, by rev-vdW-DF2's free energy at 300 °C.", "ScBr3": {"reaction": "[ScBr3]2(g) → 2 ScBr3(s)", "electronic energy, and free energy at 200, 300 and 400 °C with each gas at 1 bar, in eV": {"rev-vdW-DF2": [-2.66, -1.45, -1.22, -0.98], "r²SCAN+rVV10": [-3.05, -1.84, -1.6, -1.37], "optB88-vdW": [-3.05, -1.84, -1.6, -1.37], "RPBE": [-0.47, 0.73, 0.97, 1.2]}, "agreement": "The functionals disagree on the sign at 300 °C, where they differ by up to 2.57 eV, or 191% of its mean size."}, "Si2H6": {"reaction": "Si2H6(g) → 2 Si(s) + 3 H2(g)", "electronic energy, and free energy at 200, 300 and 400 °C with each gas at 1 bar, in eV": {"rev-vdW-DF2": [-0.58, -1.56, -1.74, -1.92], "r²SCAN+rVV10": [-0.48, -1.46, -1.64, -1.82], "optB88-vdW": [-1.49, -1.67, -1.86], "RPBE": [-0.12, -1.1, -1.28, -1.46]}}}, "decomposition_in_the_gas": {"method": "Single points in Gaussian bases in our DFT code, on PBE0-D3(BJ) structures, for the single steps that a search with the learned potential OrbMol-v2 found likeliest. Saddles have transition-state theory's rates, and bonds that break without one a ceiling, from rejoining at every collision. The rates are for 10 Pa of the vapour in 100 Pa of N2, and are forward ones alone, so less is lost where the products rejoin. Surfaces, chains and routes of several steps aren't counted, and can be far faster. Against 5 measured rates of silanes' and aluminium alkyls' eliminations at high pressure, the rates were off by a mean factor of 18.1 in ωB97M-V, 19.8 in PBE0-D3(BJ) and 86.0 in r²SCAN-D4. As free-energy barriers, in ωB97M-V, 8 differences between them of over 0.2 eV (0.68 on average) were 29% off, and 100% had the right sign. So ωB97M-V missed our pass mark (tenfold, with differences under 50% off and 85% right in sign). No transition metal's rate was checked, nor the slowing at low pressure. These rates aren't in the simulation.", "ScBr3": {"fastest_at_400_°C": "ScBr3 → ScBr2 + Br", "doubts": ["Some of these results are doubtful; see the notes after them."], "log10 of the calculated channels' forward rate per second at 200, 300 and 400 °C": {"ωB97M-V": [-34.6, -25.2, -18.7], "PBE0-D3(BJ)": [-36.3, -26.6, -19.9], "r²SCAN-D4": [-37.4, -27.5, -20.7], "ωB97M(2)": [-37.2, -27.4, -20.6], "CCSD(T)": [-40.9, -30.4, -23.1]}, "notes_on_the_results": {"doubts": ["These are the rates of the route through single ScBr3 alone, and neither the vapour's rate nor a ceiling on it: at 300 °C it's mostly oligomers, which may decompose far faster by themselves.", "The splitting of Sc2Br6 isn't counted as decomposition. In ωB97M-V, under 0.1% of the formula units in 10 Pa are single ScBr3 at 100 °C, and 17.3% at 400 °C. The total lacks their reactions with each other, and the oligomers' own channels."]}}, "Si2H6": {"fastest_at_400_°C": "Si2H6 → SiH4 + SiH2", "doubts": ["Some of these results are doubtful; see the notes after them."], "log10 of the calculated channels' forward rate per second at 200, 300 and 400 °C": {"ωB97M-V": [-7.6, -3.8, -1.2], "PBE0-D3(BJ)": [-9.8, -5.4, -2.5], "r²SCAN-D4": [-9.9, -5.5, -2.6], "ωB97M(2)": [-8.0, -4.1, -1.5], "CCSD(T)": [-8.0, -4.1, -1.5]}, "notes_on_the_results": {"doubts": ["This molecule is one of the check's. At 327 °C and high pressure, ωB97M-V's rate for single molecules is 25 times too fast."]}}}}, "simulated_growth": {"about": "Simulated every 25 °C. Growth is the metal's atoms a nm² in the last cycle, and counts from 0.15. It's unlimited, as in chemical vapour deposition, if it's over 30 or if a dose of the precursor by itself still deposits over a quarter as much after 200 to 1,900 s of it, on the shared steps, which lack any traps or routes that this cycle's add. That deposit may then still be changing, by tenfold or more. What one reactant deposits otherwise is named at about that share, and etching is a net loss of the metal. Such rates assume an endless supply of gas. Self-limited growth needn't be saturated, since the cycle may clear the residues that stop a reactant by itself. A window is where growth is self-limited, the metal's share of the deposit is within 9 at.% of the film's, the precursor doesn't go on depositing with its residues, and no foreign solid is named. One is named only if it's favoured at the end of every dose (in unlimited growth, of the precursor's), among the elements and the incomplete set of compounds, nearly all binary, that were calculated. The face also has to hold over one atom a nm² of each of its foreign elements, even if only in whole ligands, so a solid may be favoured within a window too. Of several, the one that gains most for each of its atoms is named, though another may be more stable. All four functionals put every checked deposition from a halide, a carbonyl or RuO4 too far uphill, by about half of its enthalpy's mean size, so a lack of growth, or etching, may be false even where they agree.", "doubt": "In rev-vdW-DF2 ScBr3's dose is over 10,000 times its vapour pressure at 50 to 325 °C, so it would probably just condense there. The model doesn't let it, so any growth there may be false.", "rev-vdW-DF2": {"°C": [100, 150, 200, 250, 300, 350, 400], "Sc in a cycle": [0, 0, 0, 0, 0, 0, 0], "Si in a cycle": [0, 0, 0, 0, 0, 0, 0], "Sc from the precursor alone": [0, 0, 0, 0, 0, 0, 0], "at_400_°C_where_the_cycles_give_no_growth": {"left_on_each_nm2": {"Si*": 18, "ScBr3*": 2.5, "Br*": 0.24}, "most_limiting_step": "ScBr* → Sc* + Br*, in the dose and purge of Si2H6. Its barrier on the bare face is 0.59 eV. Made ten times faster both ways, it raises the growth a few cycles later from 0.00026 to 0.0017, the most of 11 tried that pile up no residue. Over the last 20 of 200 more cycles the mean growth is 0.00032 with that haste, and 0.00013 without. It makes a bare adatom, which real growth may not need."}}, "r²SCAN+rVV10": {"°C": [100, 150, 200, 250, 300, 350, 400], "Sc in a cycle": [0, 0, 0, 0, 0, 0, 0], "Si in a cycle": [0, 0, 0, 0, 0, 0, 0], "Sc from the precursor alone": [0, 0, 0, 0, 0, 0, 0], "at_400_°C_where_the_cycles_give_no_growth": {"left_on_each_nm2": {"Si*": 16, "ScBr3*": 2.6, "Br*": 0.061}, "most_limiting_step": "ScBr* → Sc* + Br*, in the dose and purge of Si2H6. Its barrier on the bare face is 0.69 eV. Made ten times faster both ways, it raises the growth a few cycles later from 6.1e-05 to 0.00043, the most of 10 tried that pile up no residue. Over the last 20 of 200 more cycles the mean growth is 8.3e-05 with that haste, and 3.1e-05 without. It makes a bare adatom, which real growth may not need."}}, "optB88-vdW": {"°C": [100, 150, 200, 250, 300, 350, 400], "Sc in a cycle": [0, 0, 0, 0, 0, 0, 0], "Si in a cycle": [0, 0, 0, 0, 0, 0, 0], "Sc from the precursor alone": [0, 0, 0, 0, 0, 0, 0], "at_400_°C_where_the_cycles_give_no_growth": {"left_on_each_nm2": {"Si*": 16, "ScBr3*": 2.5, "Br*": 0.18}, "most_limiting_step": "ScBr* → Sc* + Br*, in the dose and purge of Si2H6. Its barrier on the bare face is 0.58 eV. Made ten times faster both ways, it raises the growth a few cycles later from 0.0002 to 0.0014, the most of 11 tried that pile up no residue. Over the last 20 of 200 more cycles the mean growth is 0.00032 with that haste, and 0.00011 without. It makes a bare adatom, which real growth may not need."}}, "RPBE": {"°C": [100, 150, 200, 250, 300, 350, 400], "Sc in a cycle": [0, 0, 0, 0, 0, 0, 0], "Si in a cycle": [0, 0, 0, 0, 0, 0, 0], "Sc from the precursor alone": [0, 0, 0, 0, 0.012, 0.026, 0.015], "at_400_°C_where_the_cycles_give_no_growth": {"left_on_each_nm2": {"Si*": 14, "Br*": 3.4}, "most_limiting_step": "SiBr2* → SiBr2(g), in the dose and purge of ScBr3. Its barrier on the bare face is 2.56 eV. Made ten times faster both ways, it raises the growth a few cycles later from 0.0026 to 0.011, the most of 10 tried that pile up no residue. Over the last 20 of 200 more cycles the mean growth is 0.012 with that haste, and 0.0026 without."}}, "rev-vdW-DF2, if every adsorbate crowds every other": {"50 to 650 °C": "no growth of ScSi"}, "rev-vdW-DF2, if a metal atom can join or leave the film with one halogen, as at a kink": {"50 to 450 °C": "no growth of ScSi", "475 to 650 °C": "self-limited growth"}}, "one_simulated_cycle": {"about": "Cycle 11 of rev-vdW-DF2's simulation at 525 °C, on each nm². Only the largest amounts are given.", "doses": [{"dose": "ScBr3", "gases_given_off_less_taken_up": {"SiBr2(g)": 0.32, "ScBr3(g)": -0.24, "[ScBr3]2(g)": -0.068}, "left_after_its_purge": {"Si*": 17, "Br*": 1.9, "ScBr3*": 1.4}, "change_in_solids": {"ScSi(s)": 0.047}}, {"dose": "Si2H6", "gases_given_off_less_taken_up": {"H2(g)": 0.79, "Si2H6(g)": -0.26, "ScBr3(g)": 0.17}, "left_after_its_purge": {"Si*": 17, "Br*": 2.4, "ScBr3*": 1.1}, "change_in_solids": {"ScSi(s)": 0.16}}]}, "simulated_window_up_to_400_°C": {"rev-vdW-DF2": "none", "r²SCAN+rVV10": "none", "optB88-vdW": "none", "RPBE": "none", "agreement": "No functional has one.", "rev-vdW-DF2, if every adsorbate crowds every other": "none", "rev-vdW-DF2, if a metal atom can join or leave the film with one halogen, as at a kink": "none"}}